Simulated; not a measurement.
{"formula": "Pd6BiTe", "space_group": "P4/mmm", "property": "relaxed structure and formation energy", "method": {"name": "r²SCAN", "program": "dft", "known_error": "On compounds other than oxides and halides in our tests, it missed measured formation enthalpies by 0.06 eV per atom and volumes by 1.6% on average. Its competing phases and elements may have used any of our builds. Put on one zero, their energies agreed within 0.13 meV per atom in nine of ten, but about one magnetic run in fifty ended in another state."}, "notes": ["A learned potential took the relaxation's first steps, and DFT finished it. No distortion of lower symmetry was looked for, except any that an order of spins or orbitals brings, so the crystal may be unstable against one.", "The values with spin–orbit coupling rest on a further run, with no atom moved. All the others leave it out. In our tests on four compounds of Pb, formation energies lay 0.12 eV per atom below measured enthalpies on average without the coupling, and 0.03 below with it.", "The hull is built from a list of measured and predicted phases of these elements, in the same method. Most of those were relaxed by a learned potential and then loosely by DFT, which in a few left the potential's cell as it was.", "In our tests the cohesive energies of 22 transition metals missed by 0.4 eV per atom on average, and a compound carries its elements' errors in proportion.", "Without spin–orbit coupling, which lowers free atoms of Tl, Pb, Bi and Po, the cohesive energy is too high.", "The states at the Fermi level are averaged over about 0.1 eV.", "A label such as Pd1 counts that element's sites, in the structure's order.", "The formation energy is relative to fcc Pd (ferromagnetic in r²SCAN, unlike the real metal; the moments lower that metal by about 10 meV per Pd atom), rhombohedral Bi and trigonal Te.", "Our list of phases has no other structure of this formula, so none was compared."], "values": {"formation_energy_eV_per_atom": -0.181, "energy_above_hull_meV_per_atom": 83, "cohesive_energy_eV_per_atom": 3.83, "band_gap_eV": 0.0, "states_at_fermi_level_per_eV_per_atom": 0.86, "unenhanced_sommerfeld_coefficient_mJ_per_K2_per_mol_of_atoms": 2.03, "density_g_per_cm3": 11.87, "volume_Å3_per_atom": 17.05, "magnetic_order": "none", "formation_energy_with_spin_orbit_eV_per_atom": -0.149, "band_gap_with_spin_orbit_eV": 0.0, "states_at_fermi_level_with_spin_orbit_per_eV_per_atom": 0.86, "dimensions_of_bonding": 3, "is_polar": false, "nearest_neighbours_Å": {"Pd–Bi": 2.88, "Pd–Pd": 2.88, "Pd–Te": 2.88}, "neighbours": {"Pd1": "4 Bi at 2.88 Å and 8 Pd at 2.89 Å [cuboctahedron]", "Pd2": "4 Te at 2.88 Å and 8 Pd at 2.90 Å", "Pd3": "8 Pd (4 at 2.88, 2 at 2.89 and 2 at 2.90 Å), 2 Bi at 2.89 Å and 2 Te at 2.90 Å", "Bi": "12 Pd (4 at 2.88 and 8 at 2.89 Å) [cuboctahedron]", "Te": "12 Pd (4 at 2.88 and 8 at 2.90 Å) [TePd₁₂ cuboctahedron]"}, "lowest_mixture_of_other_formulas": [{"formula": "Pd5Bi", "space_group": "C2/m", "share_of_atoms": 0.562, "formation_energy_eV_per_atom": -0.195, "structure_is_from": "Alexandria"}, {"formula": "Pd3Te2", "space_group": "R32", "share_of_atoms": 0.312, "formation_energy_eV_per_atom": -0.398, "structure_is_from": "OQMD"}, {"formula": "Pd3Bi", "space_group": "Pmma", "share_of_atoms": 0.125, "formation_energy_eV_per_atom": -0.239, "structure_is_from": "the Materials Project"}], "energy_above_that_mixture_meV_per_atom": 83}, "structure": {"cell": {"a": 4.076, "c": 8.212}, "sites": [["Pd", "1a", 0, 0, 0], ["Pd", "1b", 0, 0, 0.5], ["Pd", "4i", 0, 0.5, 0.249], ["Bi", "1c", 0.5, 0.5, 0], ["Te", "1d", 0.5, 0.5, 0.5]], "relaxed_in": "r²SCAN", "before_relaxation": {"source": "a calculated one from the Alexandria database", "space_group": "P4/mmm", "cell": {"a": 4.107, "c": 8.284}, "sites": [["Pd", "1a", 0, 0, 0], ["Pd", "1b", 0, 0, 0.5], ["Pd", "4i", 0, 0.5, 0.2522], ["Bi", "1c", 0.5, 0.5, 0], ["Te", "1d", 0.5, 0.5, 0.5]]}}, "notes_on_the_results": {"notes": ["Through its 4 Te, Pd2 shares edges with 12 Pd, and corners with 20 Pd (Pd–Te–Pd 120 to 180°). Through its 2 Te, Pd3 shares edges with 3 Pd, and corners with 16 Pd (Pd–Te–Pd 60 to 180°). That count leaves out Bi.", "No lower state came from starting with parallel or opposed spins."]}, "run_times": {"relaxation_and_ground_state": ["The learned potential PET-MAD, first guess at the structure, which DFT may not use (8 atoms): 11 s on 4 vCPUs (Intel Xeon).", "r²SCAN single point, 17 runs: from 15 s (8 atoms, 216 k-points, light settings) to 85 s (16 atoms, 144 k-points, spin-polarised, light settings) on 4 vCPUs (Intel Xeon), summing to 9.2 min.", "r²SCAN single point, 2 runs (16 atoms, 108 k-points, spin-polarised, light settings): 14 to 18 s each on 16 vCPUs (Intel Xeon).", "r²SCAN relaxation (8 atoms, 294 k-points, 4 steps): 29 s on 4 vCPUs (Intel Xeon).", "r²SCAN single point with band energies (8 atoms, 384 k-points, bands at 160 k-points): 35 s on 4 vCPUs (Intel Xeon).", "r²SCAN single point with density of states (8 atoms, 128 k-points, 1,024-point k-mesh for the density of states): 39 s on 4 vCPUs (Intel Xeon).", "r²SCAN+SOC single point with density of states (8 atoms, 128 k-points, 1,024-point k-mesh for the density of states): 29 s on 16 vCPUs (Intel Xeon).", "Together these used 61 vCPU-minutes."]}}